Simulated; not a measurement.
{"formula": "AlAs", "space_group": "P6_3mc", "property": "electric field gradients and quadrupole couplings", "method": {"name": "r²SCAN", "program": "dft", "known_error": "In our tests on 74 crystals, 83 quadrupole couplings of various elements lay typically 10% from the measured ones, and within 25% four times in five, though small ones can be far off."}, "notes": ["The gradients are for atoms at rest. Vzz is the tensor's principal value of largest size. A coupling is the size of eQVzz/h, for the isotope's tabulated quadrupole moment Q (Stone, IAEA, INDC(NDS)-0833, 2021).", "The remaining notes are on the crystal's structure and ground state.", "The gap in r²SCAN is typically 20 to 30% too narrow, by our tests."], "values": {"sites": {"Al": {"Vzz_1e21_V_per_m2": 0.092, "asymmetry": 0.0, "isotope": "27Al", "quadrupole_coupling_size_MHz": 0.326, "highest_NQR_line_MHz": 0.098}, "As": {"Vzz_1e21_V_per_m2": 0.77, "asymmetry": 0.0, "Vzz_axis": "along c (towards a neighbouring Al)", "isotope": "75As", "quadrupole_coupling_size_MHz": 5.79, "highest_NQR_line_MHz": 2.89}}}, "structure": {"cell": {"a": 4.007, "c": 6.586}, "sites": [["Al", "2b", "1/3", "2/3", 0], ["As", "2b", "1/3", "2/3", 0.3744]], "relaxed_in": "r²SCAN", "starting_structure": "a calculated one from the Alexandria database"}, "ground_state": {"method": "r²SCAN", "program": "dft", "energy_above_hull_meV_per_atom": 6, "magnetic_order": "none"}, "notes_on_the_results": {"notes": ["By Löwdin's projections, As's p orbital along the axis of Vzz holds 1.30 electrons, and the two across it 1.31 each on average. These counts move charge from anions to cations, so they compare only between sites with like neighbours, and to about 0.03 electron. In our tests an imbalance of under 0.2 electron followed the gradient poorly.", "The remaining notes are on the crystal's structure and ground state.", "The crystal lies 6 meV per atom above another structure of this formula, a measured one (COD 1540257) in space group F-43m."]}, "run_times": {"this_property": ["r²SCAN single point with electric field gradients (4 atoms, 486 k-points): 3 s on 4 vCPUs (AMD EPYC).", "r²SCAN single point (4 atoms, 486 k-points): 5 s on 4 vCPUs (AMD EPYC).", "Together these used 32 vCPU-seconds."]}}